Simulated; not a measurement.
{"formula": "MgAl2O4", "space_group": "Fd-3m", "property": "a dopant's or impurity's charge states, levels and formation energy", "of": {"defect": "C on O's site"}, "series": ["Guests on O's site in MgAl2O4 (Fd-3m)", "C on O's site in different crystals"], "results": {"r²SCAN": {"method": {"name": "r²SCAN supercell at one k-point, searched from several starting structures in PBEsol, corrected for its size, and set against HSE06's band edges, with the energies of the states that are stable or nearly so from a larger supercell of 182 atoms", "program": "VASP 6.6.1 for the supercells and the alignment of the band edges, and our DFT code for the host's permittivities, gap in HSE06 and competing phases, with our own scripts for the search, the relaxations and the size correction", "known_error": "As it's run here, against 16 measured levels of s and p elements on a site (12 in Si or Ge), this method was 0.09 eV off on average, or 7% of the gap (34% at worst), where guessing mid-gap is 31% off. That passed our mark. It gave no value for 2 more. The tests of the method as it's run here weren't blind: the calculation, and our rules for which values count, were refined after results on those cases had been seen, though nothing was fitted to them. Formation energies were checked only for 8 interstitial 3d metals in Si, and were 0.43 eV (16%) from measured ones on average, and mostly too low.", "formation_energies": "They are VASP's, all lowered by 0.08 eV, which is our DFT code's difference from it on single points at a charge of 0, each with its own elements. That is because VASP's PAW files here are lighter. At a charge of +6 the shifted energy still lies about 0.47 eV above our DFT code's."}, "values": {"host_band_gap_in_HSE06_eV": 7.18, "stable_charges": null, "transition_levels": [{"charges": "+6/+4", "above_valence_band_eV": 1.18, "below_conduction_band_eV": 6.0}, {"charges": "+4/+3", "above_valence_band_eV": 1.98, "below_conduction_band_eV": 5.2}, {"charges": "+3/+2", "above_valence_band_eV": null, "below_conduction_band_eV": null}, {"charges": "+2/+1", "above_valence_band_eV": null, "below_conduction_band_eV": null}, {"charges": "+1/0", "above_valence_band_eV": 3.09, "below_conduction_band_eV": 4.1}, {"charges": "0/-1", "above_valence_band_eV": 4.2, "below_conduction_band_eV": 2.98}, {"charges": "-1/-2", "above_valence_band_eV": 5.43, "below_conduction_band_eV": 1.75}], "formation_energy_with_fermi_level_at_valence_band_top_eV": {"+6": -7.33, "+5": -5.46, "+4": -4.97, "+3": -2.99, "+2": null, "+1": 1.84, "0": 4.93, "-1": 9.13, "-2": 14.57}, "formation_energy_with_fermi_level_in_mid_gap_eV": 4.93, "growth_for_these_energies": {"favours_the_defect": "most", "chemical_potentials_from_elements_at_0_K_eV": {"C": 0.0, "O": -5.36}, "in_equilibrium_with": ["elemental C", "solid Al₄C₃ from the Materials Project", "solid MgO from the Materials Project"]}, "unpaired_electrons": {"+6": 0, "+4": 0, "+3": 1, "+2": 0, "+1": 3, "0": 2, "-1": 1, "-2": 0}, "capture_of_a_carrier": {"charge_before": 1, "captures": "electron", "zero_phonon_line_eV": 4.09, "mean_phonon_energy_meV": 79, "huang_rhys_factor": 16.4, "classical_barrier_to_nonradiative_capture_eV": 1.51, "emission_peak_if_radiative_eV": 2.8, "emission_width_at_300_K_eV": 0.79}}, "bader_charges": {"method": "Bader's partition of r²SCAN's density in our DFT code, on VASP's structures and spins, in units of e. They are usually much smaller than formal charges.", "by_the_cell's_charge": {"+6": {"guest": 2.31, "atom_that_it_replaces": -1.73, "nearest_neighbours": [{"element": "O", "count": 3, "mean_charge": -1.39, "in_the_perfect_crystal": -1.73}]}, "+4": {"guest": 1.03, "atom_that_it_replaces": -1.73, "nearest_neighbours": [{"element": "O", "count": 2, "in_the_perfect_crystal": -1.73}]}, "+3": {"guest": 0.2, "atom_that_it_replaces": -1.73, "nearest_neighbours": [{"element": "O", "count": 2, "in_the_perfect_crystal": -1.73}]}, "+1": {"guest": -1.05, "atom_that_it_replaces": -1.73, "nearest_neighbours": [{"element": "Mg", "count": 1, "mean_charge": 1.73, "in_the_perfect_crystal": 1.75}, {"element": "Al", "count": 3, "mean_charge": 2.58, "in_the_perfect_crystal": 2.59}]}, "0": {"guest": -1.74, "atom_that_it_replaces": -1.73, "nearest_neighbours": [{"element": "Mg", "count": 1, "mean_charge": 1.72, "in_the_perfect_crystal": 1.75}, {"element": "Al", "count": 3, "mean_charge": 2.57, "in_the_perfect_crystal": 2.59}]}, "−1": {"guest": -2.39, "atom_that_it_replaces": -1.73, "nearest_neighbours": [{"element": "Mg", "count": 1, "mean_charge": 1.71, "in_the_perfect_crystal": 1.75}, {"element": "Al", "count": 3, "mean_charge": 2.55, "in_the_perfect_crystal": 2.59}]}, "−2": {"guest": -3.02, "atom_that_it_replaces": -1.73, "nearest_neighbours": [{"element": "Mg", "count": 1, "mean_charge": 1.7, "in_the_perfect_crystal": 1.75}, {"element": "Al", "count": 3, "mean_charge": 2.54, "in_the_perfect_crystal": 2.59}]}}}, "second_code": {"method": "Our DFT code repeated the stable states in r²SCAN as single points on VASP's structures and spins, with its own PAW files and its own energies of the elements. It then searched each for a lower electronic state, with the spin free and the atoms held. The structures, the band edges, any change in a larger supercell and any hydrogen-like estimate are taken from the first calculation, so those aren't checked.", "levels_above_valence_band": {"(+6/+4)": {"VASP_eV": 1.18}, "(+4/+3)": {"VASP_eV": 1.98, "dft_eV": 2.11, "difference_as_percent_of_the_gap": 1.8}, "(+1/0)": {"VASP_eV": 3.09, "dft_eV": 3.12, "difference_as_percent_of_the_gap": 0.5}, "(0/−1)": {"VASP_eV": 4.2, "dft_eV": 4.18, "difference_as_percent_of_the_gap": -0.3}, "(−1/−2)": {"VASP_eV": 5.43, "dft_eV": 5.37, "difference_as_percent_of_the_gap": -0.9}}, "formation_energy_from_the_elements_in_mid_gap": {"VASP_eV": 10.37, "dft_eV": 10.29, "difference_as_percent": -0.8}, "search_by_charge": {"+6": "It found no state more than 0.05 eV lower.", "+4": "It found no state more than 0.05 eV lower.", "+3": "It found no state more than 0.05 eV lower.", "+1": "It found no state more than 0.05 eV lower.", "0": "It found no state more than 0.05 eV lower.", "−1": "It found no state more than 0.05 eV lower.", "−2": "It found no state more than 0.05 eV lower."}}, "g0w0": {"method": "Our DFT code ran G₀W₀ from r²SCAN, without spin–orbit coupling, on the host's own cell, with a k-mesh of 3×3×3, and on the defect's closed shells, with the supercell's 84 sites and one k-point. A closed shell's quasiparticle gives the level with the atoms held, and our own code corrects that for the cell's size, taking its charge as a point. VASP's energy of the relaxation that follows is added where an electron leaves, and subtracted where one arrives. A level that takes several electrons at once is the mean of its steps. These levels weren't converged in the cell's size or checked against measurements, and a d or f level can depend strongly on the functional from which G₀W₀ starts.", "host's_gap_eV": 8.76, "levels": {"(+6/+4)": {"r²SCAN's_level_as_percent_of_HSE06's_gap": 16, "no_value_in_G₀W₀": "Some of the charge went to a band."}, "(+4/+3)": {"r²SCAN's_level_as_percent_of_HSE06's_gap": 28, "G₀W₀'s_level_above_its_valence_band_eV": 2.83, "as_percent_of_its_gap": 32, "steps": [{"from_charge": 4, "to_charge": 3, "G₀W₀'s_level_with_the_atoms_held_eV": 4.67, "change_in_a_larger_supercell_eV": 0.3}]}, "(−1/−2)": {"r²SCAN's_level_as_percent_of_HSE06's_gap": 76, "G₀W₀'s_level_above_its_valence_band_eV": 6.23, "as_percent_of_its_gap": 71, "steps": [{"from_charge": -2, "to_charge": -1, "G₀W₀'s_level_with_the_atoms_held_eV": 5.14, "r²SCAN's_relaxation_energy_eV": 1.16, "change_in_a_larger_supercell_eV": -0.07}]}}}}, "HSE06": {"method": {"name": "HSE06 supercell at one k-point, with the atoms relaxed from where r²SCAN left them after a search in PBEsol, and corrected for its size, with r²SCAN's changes of energy in a larger supercell of 182 atoms", "program": "Our DFT code, after the semilocal runs in VASP 6.6.1, with our own scripts for the search, the relaxations and the size correction", "known_error": "As it's run here, against 18 measured levels of s and p elements on a site (13 in Si or Ge), this method was 0.08 eV off on average, or 9% of the gap (36% at worst), and mostly too high, where guessing mid-gap is 32% off. That passed our mark. The tests of the method as it's run here weren't blind: the calculation, and our rules for which values count, were refined after results on those cases had been seen, though nothing was fitted to them."}, "values": {"host_band_gap_eV": 7.18, "stable_charges": null, "transition_levels": [{"charges": "+6/+4", "below_conduction_band_eV": 5.89}, {"charges": "+4/+3", "above_valence_band_eV": 2.13, "below_conduction_band_eV": 5.05}, {"charges": "+3/+1", "above_valence_band_eV": null, "below_conduction_band_eV": null}, {"charges": "+1/0", "above_valence_band_eV": 2.95, "below_conduction_band_eV": 4.23}, {"charges": "0/-1", "above_valence_band_eV": 4.08, "below_conduction_band_eV": 3.1}, {"charges": "-1/-2", "above_valence_band_eV": 5.2, "below_conduction_band_eV": 1.98}], "capture_of_a_carrier": {"charge_before": -1, "captures": "hole", "zero_phonon_line_eV": 4.08, "relaxation_energy_eV": 1.25, "mean_phonon_energy_meV": 78, "huang_rhys_factor": 16.1, "classical_barrier_to_nonradiative_capture_eV": 1.6, "emission_peak_if_radiative_eV": 2.83, "emission_width_at_300_K_eV": 0.77}}}, "DD-RSH-CAM": {"method": {"name": "DD-RSH-CAM supercell at one k-point, with the atoms relaxed from where r²SCAN left them after a search in PBEsol, and corrected for its size, with r²SCAN's changes of energy in a larger supercell of 182 atoms", "program": "Our DFT code, after the semilocal runs in VASP 6.6.1, with our own scripts for the search, the relaxations and the size correction", "known_error": "As it's run here, against 16 measured levels of s and p elements on a site (13 in Si or Ge), this method was 0.10 eV off on average, or 10% of the gap (42% at worst), and mostly too high, where guessing mid-gap is 31% off. That passed our mark. It gave no value for 2 more. The tests of the method as it's run here weren't blind: the calculation, and our rules for which values count, were refined after results on those cases had been seen, though nothing was fitted to them."}, "values": {"host_band_gap_eV": 9.23, "stable_charges": null, "transition_levels": [{"charges": "+6/+4", "above_valence_band_eV": 2.86, "below_conduction_band_eV": 6.38}, {"charges": "+4/+3", "above_valence_band_eV": 3.55, "below_conduction_band_eV": 5.69}, {"charges": "+3/+1", "above_valence_band_eV": null, "below_conduction_band_eV": null}, {"charges": "+1/0", "above_valence_band_eV": 4.5, "below_conduction_band_eV": 4.73}, {"charges": "0/-1", "above_valence_band_eV": 5.61, "below_conduction_band_eV": 3.62}, {"charges": "-1/-2", "above_valence_band_eV": 6.73, "below_conduction_band_eV": 2.5}]}}}, "formation_energy_from_the_elements_in_mid_gap": {"about": "The guest comes from its element at 0 K, and any atom that it replaces returns to its own, so no compound limits their chemical potentials. The Fermi level is in the middle of HSE06's gap, and each method has its own lowest charge there. The elements have r²SCAN's structures and magnetic orders in each method, but for weak moments and moves worth under 0.05 eV, and any change that r²SCAN found in a larger supercell is added in each. Unless it's noted otherwise, the r²SCAN and rev-vdW-DF2 values are VASP's, shifted by our DFT code's difference from it on single points in r²SCAN. The HSE06 value comes from the same code and supercells as its levels, with no dispersion forces. The rev-vdW-DF2 value comes from single points in VASP on r²SCAN's structures and spins, at each charge within 0.5 eV of the lowest in r²SCAN. HSE06's and rev-vdW-DF2's formation energies haven't been checked against measurements.", "r²SCAN": {"program": "VASP, shifted towards our DFT code", "charge": 0, "energy_eV": 10.29}, "HSE06": {"no_value": "It isn't settled in this method."}, "rev-vdW-DF2": {"program": "VASP, shifted towards our DFT code", "charge": 0, "energy_eV": 10.29}, "agreement": {"on_the_sign": "they agree", "spread_eV": 0.0, "spread_as_percent_of_the_mean_size": 0}}, "explaining_quantities": {"about": "These are for the first supercell, and the charges that came out stable, except those whose energy is only an estimate. Each functional relaxes from the last one's structure, and stops once it's predicted to gain under 8 meV more (16 in r²SCAN, after its first step), so distances may be a few hundredths of an Å off its own minimum, or still the last one's. One k-point can split bonds that should be equal, by as much as 6% for a soft centre in a narrow gap, and so a splitting of that size doesn't show a real distortion. A guest's move off its site may be false too. Orbitals are Kohn–Sham ones at the supercell's one k-point, which misses the band edges, and count from that functional's own valence-band top with no correction for the cell's charge, so they aren't transition levels. The nearest atoms needn't all be bonded.", "host_band_edges_on_r²SCAN's_structure_with_the_mean_potentials_aligned": {"r²SCAN": {"valence_band_top_eV": 0.0, "conduction_band_bottom_eV": 6.2}, "HSE06": {"valence_band_top_eV": -0.86, "conduction_band_bottom_eV": 6.32}}, "host_static_permittivity_in_r²SCAN_principal_values": [8.0, 8.0, 8.0], "r²SCAN": {"moments_and_shares": "within VASP's atomic spheres", "nearest_atoms_of_the_replaced_atom_Å": {"Al": [1.92, 1.92, 1.92], "Mg": [1.94]}, "by_charge": {"+6": {"is_settled": false, "nearest_atoms_Å": {"O": [1.31], "Mg": [2.24]}, "guest_off_its_site_Å": 2.58, "largest_move_of_a_host_atom_Å": 1.49, "the_cell's_moment_μB": 0, "highest_filled_orbital": {"eV": 0.03, "percent_on_the_guest": 0}, "lowest_empty_orbital": {"eV": 4.5, "percent_on_the_guest": 45}}, "+4": {"is_settled": false, "nearest_atoms_Å": {"O": [1.38, 2.37], "Al": [2.2]}, "guest_off_its_site_Å": 1.53, "largest_move_of_a_host_atom_Å": 1.16, "the_cell's_moment_μB": 0, "highest_filled_orbital": {"eV": 0.05, "percent_on_the_guest": 20}, "lowest_empty_orbital": {"eV": 3.57, "percent_on_the_guest": 58}}, "+3": {"is_settled": false, "nearest_atoms_Å": {"O": [1.45], "Mg": [2.18], "Al": [2.21]}, "guest_off_its_site_Å": 1.34, "largest_move_of_a_host_atom_Å": 0.53, "the_cell's_moment_μB": 1, "moment_on_the_guest_μB": 0.41, "highest_filled_orbital": {"eV": 1.69, "percent_on_the_guest": 49}, "lowest_empty_orbital": {"eV": 4.03, "percent_on_the_guest": 52}}, "+1": {"is_settled": false, "nearest_atoms_Å": {"Mg": [2.15], "Al": [2.16, 2.17, 2.17], "O": [2.65, 2.66, 2.66]}, "guest_off_its_site_Å": 0.19, "largest_move_of_a_host_atom_Å": 0.4, "the_cell's_moment_μB": 3, "moment_on_the_guest_μB": 1.24, "highest_filled_orbital": {"eV": 0.34, "percent_on_the_guest": 37}, "lowest_empty_orbital": {"eV": 2.89, "percent_on_the_guest": 59}}, "0": {"is_settled": false, "no_atom_moved_in_this_functional": true, "nearest_atoms_Å": {"Al": [2.01, 2.03, 2.04], "Mg": [2.07]}, "guest_off_its_site_Å": 0.08, "largest_move_of_a_host_atom_Å": 0.22, "the_cell's_moment_μB": 2, "moment_on_the_guest_μB": 0.79, "highest_filled_orbital": {"eV": 2.04, "percent_on_the_guest": 55}, "lowest_empty_orbital": {"eV": 3.62, "percent_on_the_guest": 56}}, "-1": {"is_settled": false, "no_atom_moved_in_this_functional": true, "nearest_atoms_Å": {"Al": [1.94, 1.94, 1.95], "Mg": [2.0]}, "guest_off_its_site_Å": 0.06, "largest_move_of_a_host_atom_Å": 0.13, "the_cell's_moment_μB": 1, "moment_on_the_guest_μB": 0.39, "highest_filled_orbital": {"eV": 2.94, "percent_on_the_guest": 54}, "lowest_empty_orbital": {"eV": 4.43, "percent_on_the_guest": 52}}, "-2": {"is_settled": false, "no_atom_moved_in_this_functional": true, "nearest_atoms_Å": {"Al": [1.9, 1.9, 1.9], "Mg": [1.95]}, "guest_off_its_site_Å": 0.09, "largest_move_of_a_host_atom_Å": 0.15, "the_cell's_moment_μB": 0, "highest_filled_orbital": {"eV": 3.77, "percent_on_the_guest": 54}, "lowest_empty_orbital": {"eV": 7.2, "percent_on_the_guest": 2}}}}, "HSE06": {"moments_and_shares": "Hirshfeld's and Voronoi's, in our DFT code", "nearest_atoms_of_the_replaced_atom_Å": {"Al": [1.92, 1.92, 1.92], "Mg": [1.94]}, "by_charge": {"+6": {"is_settled": false, "nearest_atoms_Å": {"O": [1.29], "Mg": [2.24]}, "guest_off_its_site_Å": 2.57, "largest_move_of_a_host_atom_Å": 1.48, "the_cell's_moment_μB": 0, "highest_filled_orbital": {"eV": 0.01, "percent_on_the_guest": 0}, "lowest_empty_orbital": {"eV": 5.7, "percent_on_the_guest": 2}}, "+4": {"is_settled": false, "nearest_atoms_Å": {"O": [1.36, 2.36], "Al": [2.2]}, "guest_off_its_site_Å": 1.54, "largest_move_of_a_host_atom_Å": 1.14, "the_cell's_moment_μB": 0, "highest_filled_orbital": {"eV": 0.18, "percent_on_the_guest": 36}, "lowest_empty_orbital": {"eV": 5.01, "percent_on_the_guest": 54}}, "+3": {"is_settled": false, "nearest_atoms_Å": {"O": [1.44], "Mg": [2.17], "Al": [2.21]}, "guest_off_its_site_Å": 1.34, "largest_move_of_a_host_atom_Å": 0.54, "the_cell's_moment_μB": 1, "moment_on_the_guest_μB": 0.52, "highest_filled_orbital": {"eV": 1.87, "percent_on_the_guest": 49}, "lowest_empty_orbital": {"eV": 5.02, "percent_on_the_guest": 50}}, "+1": {"is_settled": false, "nearest_atoms_Å": {"Mg": [2.16], "Al": [2.17, 2.18, 2.18], "O": [2.66, 2.67, 2.67]}, "guest_off_its_site_Å": 0.2, "largest_move_of_a_host_atom_Å": 0.42, "the_cell's_moment_μB": 3, "moment_on_the_guest_μB": 1.89, "highest_filled_orbital": {"eV": 0.41, "percent_on_the_guest": 46}, "lowest_empty_orbital": {"eV": 3.96, "percent_on_the_guest": 62}}, "0": {"is_settled": false, "nearest_atoms_Å": {"Al": [2.02, 2.05, 2.06], "Mg": [2.08]}, "guest_off_its_site_Å": 0.09, "largest_move_of_a_host_atom_Å": 0.23, "the_cell's_moment_μB": 2, "moment_on_the_guest_μB": 1.19, "highest_filled_orbital": {"eV": 2.37, "percent_on_the_guest": 59}, "lowest_empty_orbital": {"eV": 4.86, "percent_on_the_guest": 58}}, "-1": {"is_settled": false, "nearest_atoms_Å": {"Al": [1.94, 1.95, 1.95], "Mg": [2.01]}, "guest_off_its_site_Å": 0.05, "largest_move_of_a_host_atom_Å": 0.13, "the_cell's_moment_μB": 1, "moment_on_the_guest_μB": 0.58, "highest_filled_orbital": {"eV": 3.15, "percent_on_the_guest": 57}, "lowest_empty_orbital": {"eV": 5.51, "percent_on_the_guest": 55}}, "-2": {"is_settled": false, "nearest_atoms_Å": {"Al": [1.89, 1.89, 1.89], "Mg": [1.95]}, "guest_off_its_site_Å": 0.09, "largest_move_of_a_host_atom_Å": 0.15, "the_cell's_moment_μB": 0, "highest_filled_orbital": {"eV": 3.87, "percent_on_the_guest": 56}, "lowest_empty_orbital": {"eV": 8.19, "percent_on_the_guest": 1}}}}, "DD-RSH-CAM": {"moments_and_shares": "Hirshfeld's and Voronoi's, in our DFT code", "nearest_atoms_of_the_replaced_atom_Å": {"Al": [1.91, 1.91, 1.91], "Mg": [1.95]}, "by_charge": {"+6": {"is_settled": false, "nearest_atoms_Å": {"Mg": [2.23]}, "guest_off_its_site_Å": 2.56, "largest_move_of_a_host_atom_Å": 1.46, "the_cell's_moment_μB": 0, "highest_filled_orbital": {"eV": -0.01, "percent_on_the_guest": 0}, "lowest_empty_orbital": {"eV": 7.91, "percent_on_the_guest": 2}}, "+4": {"is_settled": false, "nearest_atoms_Å": {"O": [1.33, 2.38], "Al": [2.23]}, "guest_off_its_site_Å": 1.56, "largest_move_of_a_host_atom_Å": 1.1, "the_cell's_moment_μB": 0, "highest_filled_orbital": {"eV": 0.51, "percent_on_the_guest": 44}, "lowest_empty_orbital": {"eV": 7.67, "percent_on_the_guest": 53}}, "+3": {"is_settled": false, "nearest_atoms_Å": {"O": [1.41], "Mg": [2.18], "Al": [2.23]}, "guest_off_its_site_Å": 1.34, "largest_move_of_a_host_atom_Å": 0.57, "the_cell's_moment_μB": 1, "moment_on_the_guest_μB": 0.53, "highest_filled_orbital": {"eV": 2.43, "percent_on_the_guest": 51}, "lowest_empty_orbital": {"eV": 7.79, "percent_on_the_guest": 48}}, "+1": {"is_settled": false, "nearest_atoms_Å": {"Mg": [2.17], "Al": [2.2, 2.21, 2.21], "O": [2.69, 2.69, 2.69]}, "guest_off_its_site_Å": 0.24, "largest_move_of_a_host_atom_Å": 0.46, "the_cell's_moment_μB": 3, "moment_on_the_guest_μB": 1.97, "highest_filled_orbital": {"eV": 0.55, "percent_on_the_guest": 51}, "lowest_empty_orbital": {"eV": 6.49, "percent_on_the_guest": 61}}, "0": {"is_settled": false, "nearest_atoms_Å": {"Al": [2.03, 2.06, 2.07], "Mg": [2.09]}, "guest_off_its_site_Å": 0.11, "largest_move_of_a_host_atom_Å": 0.26, "the_cell's_moment_μB": 2, "moment_on_the_guest_μB": 1.23, "highest_filled_orbital": {"eV": 2.8, "percent_on_the_guest": 60}, "lowest_empty_orbital": {"eV": 7.27, "percent_on_the_guest": 57}}, "-1": {"is_settled": false, "nearest_atoms_Å": {"Al": [1.95, 1.95, 1.96], "Mg": [2.02]}, "guest_off_its_site_Å": 0.06, "largest_move_of_a_host_atom_Å": 0.14, "the_cell's_moment_μB": 1, "moment_on_the_guest_μB": 0.59, "highest_filled_orbital": {"eV": 3.62, "percent_on_the_guest": 58}, "lowest_empty_orbital": {"eV": 7.93, "percent_on_the_guest": 54}}, "-2": {"is_settled": false, "nearest_atoms_Å": {"Al": [1.9, 1.9, 1.91], "Mg": [1.96]}, "guest_off_its_site_Å": 0.1, "largest_move_of_a_host_atom_Å": 0.14, "the_cell's_moment_μB": 0, "highest_filled_orbital": {"eV": 4.4, "percent_on_the_guest": 57}, "lowest_empty_orbital": {"eV": 10.3, "percent_on_the_guest": 1}}}}}, "structure": {"host": {"relaxed_in": "r²SCAN", "relaxed_by": "our DFT code", "origin_choice": 2, "cell": {"a": 8.085}, "sites": [["Mg", "8a", 0.125, 0.125, 0.125], ["Al", "16d", 0.5, 0.5, 0.5], ["O", "32e", 0.2636, 0.2636, 0.2636]], "starting_structure": "a measured one from the Crystallography Open Database"}, "defect_in_r²SCAN": {"supercell_vectors_Å": [[-8.085, -4.042, 4.042], [-4.042, 4.042, 8.085], [-4.042, 8.085, -4.042]], "the_16_nearest_atoms_from_the_guest_by_charge_Å": {"+6, not settled": [["O", 1.03, 0.56, -0.52], ["O", -0.49, -1.12, -0.45], ["O", -0.58, 0.52, 1.05], ["Mg", -0.49, -1.58, 1.51], ["O", -0.58, 0.25, -2.65], ["O", 1.37, -1.8, 1.74], ["Al", 1.29, 0.36, -2.59], ["O", -2.94, 0.22, -0.31], ["Mg", -2.12, 1.01, -1.83], ["Al", 1.53, 2.53, -0.42], ["O", 1.12, 2.52, 1.39], ["Al", -0.67, -1.64, -2.59], ["Al", -0.68, 2.52, 1.79], ["O", 1.2, -1.55, -2.61], ["Al", -2.88, 0.38, 1.55], ["Al", -2.93, -1.66, -0.44]], "+4, not settled": [["O", -0.43, -1.09, -0.57], ["O", 1.16, 0.39, -0.64], ["Al", 1.65, 0.56, 1.34], ["O", 1.63, -1.34, 1.09], ["Al", 1.62, -1.59, -0.83], ["Mg", -2.39, -1.03, -0.41], ["Mg", 0.34, 1.69, -2.0], ["O", -0.69, 2.7, -0.75], ["O", -2.71, 0.73, -0.97], ["O", 1.26, 2.38, 1.28], ["Al", -0.61, 2.71, 1.12], ["O", -0.65, 0.42, -3.0], ["Mg", 0.4, -2.47, 2.18], ["O", 1.31, -1.57, -2.66], ["Al", -0.54, -1.44, -3.01], ["O", 1.25, 0.63, 3.09]], "+3, not settled": [["O", -0.59, 1.24, -0.38], ["O", -0.6, -0.4, 1.26], ["Mg", 0.03, -1.54, -1.54], ["Al", 1.29, -0.36, 1.76], ["Al", 1.28, 1.78, -0.37], ["Mg", -2.18, 0.61, 0.61], ["O", 1.35, 1.52, 1.5], ["O", -0.98, -0.32, -2.6], ["O", -0.98, -2.61, -0.34], ["O", 1.06, 1.7, -2.23], ["O", 1.08, -2.24, 1.69], ["Al", -0.82, -2.49, 1.53], ["Al", -0.84, 1.55, -2.49], ["O", -3.02, -0.58, -0.55], ["O", 3.07, -0.3, 1.42], ["O", 3.07, 1.44, -0.33]], "+1, not settled": [["Mg", -1.25, -1.24, -1.25], ["Al", -0.02, 2.16, -0.02], ["Al", -0.01, 0.0, 2.17], ["Al", 2.17, 0.0, -0.01], ["O", 1.88, 0.1, 1.87], ["O", 1.87, 1.88, 0.09], ["O", 0.09, 1.89, 1.87], ["O", -0.1, -1.9, 2.15], ["O", -1.9, -0.11, 2.15], ["O", 2.15, -1.9, -0.11], ["O", 2.15, -0.11, -1.9], ["O", -0.12, 2.15, -1.91], ["O", -1.91, 2.15, -0.12], ["O", -2.15, -2.16, 0.13], ["O", 0.13, -2.16, -2.15], ["O", -2.16, 0.14, -2.16]], "0, not settled": [["Al", -0.11, 2.0, -0.13], ["Al", 0.01, -0.12, 2.03], ["Al", 2.04, -0.11, -0.01], ["Mg", -1.21, -1.16, -1.22], ["O", 0.05, 1.82, 1.82], ["O", 1.83, 1.81, 0.04], ["O", 1.92, 0.05, 1.91], ["O", -1.95, -0.19, 2.08], ["O", 2.09, -0.19, -1.96], ["O", -0.16, -2.02, 2.13], ["O", 2.13, -2.01, -0.17], ["O", -2.02, 2.12, -0.21], ["O", -0.2, 2.12, -2.04], ["O", -2.19, -2.21, 0.05], ["O", 0.06, -2.21, -2.21], ["O", -2.23, 0.07, -2.24]], "-1, not settled": [["Al", 1.94, -0.05, -0.06], ["Al", -0.08, 1.94, -0.15], ["Al", -0.09, -0.14, 1.94], ["Mg", -1.22, -1.12, -1.13], ["O", 0.02, 1.82, 1.82], ["O", 1.89, 0.06, 1.91], ["O", 1.89, 1.91, 0.06], ["O", 2.1, -0.2, -2.02], ["O", 2.11, -2.02, -0.19], ["O", -2.05, 2.13, -0.23], ["O", -2.05, -0.22, 2.14], ["O", -0.22, -2.05, 2.15], ["O", -0.22, 2.14, -2.07], ["O", 0.02, -2.2, -2.2], ["O", -2.26, -2.24, 0.05], ["O", -2.25, 0.06, -2.24]], "-2, not settled": [["Al", -0.06, 1.89, -0.05], ["Al", 1.89, -0.06, -0.06], ["Al", -0.07, -0.07, 1.9], ["Mg", -1.12, -1.13, -1.12], ["O", 0.09, 1.94, 1.93], ["O", 1.94, 1.94, 0.09], ["O", 1.94, 0.09, 1.94], ["O", -2.04, -0.2, 2.17], ["O", 2.17, -0.2, -2.04], ["O", 2.18, -2.03, -0.2], ["O", -0.2, -2.03, 2.17], ["O", -2.05, 2.17, -0.2], ["O", -0.21, 2.17, -2.05], ["O", 0.06, -2.23, -2.22], ["O", -2.22, -2.23, 0.06], ["O", -2.23, 0.05, -2.23]]}}}, "notes": {"on all the methods": ["Charges from +6 to −2 were calculated, in a supercell of 84 atoms whose images lie 9.9 Å apart. There, at one mean-value k-point, away from Γ, VASP relaxed 145 defect structures with PBEsol, and then, with r²SCAN, the best at each charge that the defect held. A relaxation stops, often at its first step in the second functional, once it is predicted to gain under 4 meV more in the first or 8 meV in the second (16 after its first step), and that gain is counted. One that runs out of steps may have up to 50 meV left. The size correction (after Kumagai and Oba) uses a static permittivity of 8.0. Of the structures in PBEsol, 84 began from random distortions, at charges of +6, +5, +4, +3, +2, +1, 0, −1 and −2, and two of these came to no usable end. Where PBEsol left other forms near the best there, the lowest few were relaxed in r²SCAN too. Last, twelve in PBEsol began from the best structure of a nearby charge. That stage, with its finds carried to nearby charges, lowered the first supercell's own state by 0.73 eV at +1. Since the first supercell's size can decide between close structures, five more of them, at charges of +6, +4 and 0, were relaxed in r²SCAN in a larger one too. So was one that came of relaxing a winner's structure at a nearby charge in the first supercell, at a charge of +4. For the charge +6 such a structure lies 0.23 eV (3% of HSE06's gap) below the earlier choice there, and 0.50 eV above it in the first supercell. It takes that one's place in both cells. A structure that was replaced didn't go on to the hybrids, in which it could be the lower.", "Only the nearest neighbours are listed, so longer bonds may be left out.", "Every value leaves out spin–orbit coupling, which in r²SCAN hardly changes the host's gap.", "The host was relaxed with its symmetry kept. On a coarser k-mesh that both codes took, VASP's gap with the supercell's PAW files differs from our DFT code's in HSE06 by −0.018 eV (−0.3%), and in DD-RSH-CAM by −0.079 eV (−0.9%). The conduction-band bottom is set by our DFT code's gap, so depths below it from VASP's cells would change by as much against VASP's own.", "DD-RSH-CAM's share of exact exchange comes from the electronic permittivity in r²SCAN, and wasn't made self-consistent. Fitted to the screening in the random-phase approximation on r²SCAN's bands, its inverse range is 1.50 Å⁻¹.", "The search can still miss a lower structure. In 91 settled defects of a random sample, twelve further random starting structures at each charge that they held lowered the least energy at some Fermi level by over 0.1 eV in 11, in r²SCAN's first supercell. The median of those falls was 0.4 eV (17% of the gap), and the largest 1.9 eV. Counting unstable charges too, 27 of 424 states fell by over 0.1 eV. This record's values include no such further random structures.", "To scale any error here, 0.1 eV is 1.4% of this crystal's gap in HSE06. The tests and other runs of ours that the methods' notes cite mostly used earlier builds of the programs."], "on r²SCAN": ["Aligned by the mean electrostatic potential, HSE06's valence-band top lies 0.86 eV below r²SCAN's, and its conduction-band bottom 0.11 eV above r²SCAN's, whose gap is 6.20 eV with the supercell's settings. Unless it is said below, a deep level stays put while those edges move, so its depth changes by that edge's shift.", "With r²SCAN, VASP also relaxed the states that are stable or nearly so in a larger supercell, of 182 atoms whose images lie 12.8 Å apart, and corrected them likewise. That changed their energies by −0.48 eV at +6, +0.11 eV at +5, −0.35 eV at +4, −0.05 eV at +3, −0.02 eV at +2, −0.02 eV at +1, −0.01 eV at 0, −0.04 eV at −1 and −0.11 eV at −2. The results include those changes, while the structures and the relaxation that follows a capture are the first cell's. Any other charge takes the change of the nearest one that was repeated, or of that one's earlier structure where the larger cell chose another. Counting from the valence-band top, and with the structures that the larger cell chose, the first cell alone gave (+6/+4) at 1.11 eV; (+4/+3) at 1.68 eV; (+3/+1) at 2.40 eV; (+1/0) at 3.08 eV; (0/−1) at 4.23 eV; (−1/−2) at 5.50 eV. Not all of that is settled. A still larger cell might move (+4/+3) by up to as much again, either way.", "The level (+6/+4) takes more than one electron at once (negative U), and there the charge +5 lies 0.70 eV higher.", "At a charge of −2, it has 3 Al at 1.90 Å and 1 Mg at 1.95 Å, where O had 3 Al at 1.92 Å and 1 Mg at 1.94 Å. At a charge of −1, with one unpaired electron and 63% of the atoms' spin on one C, it has 3 Al at 1.94 Å and 1 Mg at 2.00 Å, where O had 3 Al at 1.92 Å and 1 Mg at 1.94 Å. At a charge of 0, with two unpaired electrons and 65% of the atoms' spin on one C, it has 3 Al at 2.01 to 2.04 Å and 1 Mg at 2.07 Å, where O had 3 Al at 1.92 Å and 1 Mg at 1.94 Å. At a charge of +1, with three unpaired electrons and 68% of the atoms' spin on one C, it has 1 Mg at 2.15 Å and 3 Al at 2.17 Å, where O had 3 Al at 1.92 Å and 1 Mg at 1.94 Å. At a charge of +3, with one unpaired electron and 64% of the atoms' spin on one C, it has 2 O at 1.44 Å, where O had 3 Al at 1.92 Å and 1 Mg at 1.94 Å (of which 1 Mg is now 2.18 Å away and 3 Al are now 2.21 to 3.50 Å away), and lies 1.3 Å off the site.", "At a charge of +1 the defect can capture an electron from the conduction-band bottom, which frees 4.09 eV. The atoms then move, by 1.8 amu^½ Å in mass-weighted distance, and give 1.30 eV to phonons, so the emission peaks at 2.80 eV. Of that relaxation, 0.47 eV is the correction for the cell's size, mostly for the ions' polarisation beyond it. The motion and its forces are only those within the cell. By the forces that set off that motion, the phonons' mean energy is 79 meV, and so the Huang–Rhys factor is 16. That makes the band 0.75 eV wide at half its height in the cold, and 0.79 eV at 300 K. The two states' parabolas cross 1.5 eV up, which is the classical barrier to capture without light. Any error in HSE06's gap passes into these energies. Stiff modes rule the phonons' mean energy, so the Huang–Rhys factor is a lower bound. In our tests of an earlier version of this method in GaN, emission peaks were 0.15 to 0.9 eV too low, or 4 to 26% of its gap.", "At a charge of +6 the correction for the cell's size is 7.8 eV. It takes the charge as a point, and hasn't been tested here at so high a charge, so what rests on that state is less sure than usual.", "The closed shell at a charge of +2 came out unstable beside a stable open one, from whose structure it may not have been started. So a lower form or spin of it may have been missed, and its energy and levels aren't settled.", "These numbers aren't settled, and are only for information. The charges that came out stable are +6, +4, +3, +1, 0, −1 and −2. With the Fermi level at the valence-band top, the formation energy came out at −0.11 eV at a charge of +2. Counted from the valence-band top, the runs put the level (+3/+1) at 2.42 eV.", "O₂ is taken as no richer than at 1000 K and 1 bar, and all else is at 0 K. With the Fermi level less than 1.24 eV above the valence-band top its energy is below zero, so it would form until it had pushed the Fermi level back.", "The size correction reaches 7.8 eV in the first supercell, so the energy at a charge of +6, +5, +4 and +3 is less sure. Its structure at a charge of +6, +4 and +2 isn't described here, and may differ by bonds that are broken or made. HSE06 often makes so wide a gap too narrow, by a few tenths of an eV or, in the widest, by over 2 eV, so levels may lie further from one edge or both than is given, and one just inside the true gap may be missed. The edges' error also passes into the formation energies of charged states, and of those with a shallow or localised carrier.", "The chemical potentials rest on energies at 0 K in r²SCAN, by our DFT code, of the elements, the host and any competing phases, each relaxed within its symmetry and searched for lower magnetic states in small cells. Those phases were picked from lists of known and predicted crystals by earlier calculations and learned potentials' estimates, so one may have been missed. Unmeasured cells that seem to be only the host with a little of the guest weren't counted."], "on HSE06": ["Our DFT code then relaxed the perfect cell and ten of the defect's structures in HSE06, on the same lattice. The perfect cell's atoms hardly moved. The valence-band top and the gap of 7.18 eV are HSE06's by our DFT code for the crystal's own cell, whose atoms were relaxed likewise, but on a k-mesh and with its symmetry kept. That hardly changed the gap.", "The study in r²SCAN has these doubts. The closed shell at a charge of +2 came out unstable beside a stable open one, from whose structure it may not have been started. So a lower form or spin of it may have been missed, and its energy and levels aren't settled. The hybrid started only from its structures, so a level beside a charge of +2 isn't settled here either.", "At each structure's end our DFT code searched for a lower electronic state, with the net spin free. The atoms were held in that search, so it can miss a state that is lower only once they have moved. For the states that count it found none more than 0.03 eV lower.", "With r²SCAN, VASP also relaxed the states that are stable or nearly so in a larger supercell, of 182 atoms whose images lie 12.8 Å apart, and corrected them likewise. That changed their energies by −0.48 eV at +6, +0.11 eV at +5, −0.35 eV at +4, −0.05 eV at +3, −0.02 eV at +2, −0.02 eV at +1, −0.01 eV at 0, −0.04 eV at −1 and −0.11 eV at −2. HSE06 wasn't run in that cell, and its energies at those charges are given the same changes. A still larger cell might move a level by up to as much again, either way. Any other charge takes the change of the nearest one that was repeated, or of that one's earlier structure where the larger cell chose another.", "As the Fermi level rises through the gap, the defect's charge seems to go from +6 to +4, then +3, then +1, then 0, then −1, then −2. (+6/+4) lies 1.30 eV above the valence-band top and 5.89 eV below the conduction-band bottom. It takes more than one electron at once (negative U), and there the charge +5 lies 0.70 eV higher. (+4/+3) lies 2.13 eV above the valence-band top and 5.05 eV below the conduction-band bottom. (+3/+1) isn't settled, and came out 2.61 eV above the valence-band top and 4.57 eV below the conduction-band bottom. It takes more than one electron at once (negative U), and there the charge +2 lies 0.27 eV higher. (+1/0) lies 2.95 eV above the valence-band top and 4.23 eV below the conduction-band bottom. (0/−1) lies 4.08 eV above the valence-band top and 3.10 eV below the conduction-band bottom. (−1/−2) lies 5.20 eV above the valence-band top and 1.98 eV below the conduction-band bottom.", "Counting from the valence-band top, the study from r²SCAN's energies, in the same gap, has (+6/+4) at 1.18 eV; (+4/+3) at 1.98 eV; (+3/+1) at 2.42 eV; (+1/0) at 3.09 eV; (0/−1) at 4.20 eV; (−1/−2) at 5.43 eV. Not all of that study's levels are settled.", "At a charge of −2, it has 3 Al at 1.89 Å and 1 Mg at 1.95 Å, where O had 3 Al at 1.92 Å and 1 Mg at 1.94 Å. At a charge of −1, with one unpaired electron and 58% of the atoms' spin on one C, it has 3 Al at 1.95 Å and 1 Mg at 2.01 Å, where O had 3 Al at 1.92 Å and 1 Mg at 1.94 Å. At a charge of 0, with two unpaired electrons and 60% of the atoms' spin on one C, it has 3 Al at 2.02 to 2.06 Å and 1 Mg at 2.08 Å, where O had 3 Al at 1.92 Å and 1 Mg at 1.94 Å. At a charge of +1, with three unpaired electrons and 63% of the atoms' spin on one C, it has 1 Mg at 2.16 Å and 3 Al at 2.18 Å, where O had 3 Al at 1.92 Å and 1 Mg at 1.94 Å.", "The defect's own relaxation in HSE06 gained 0.04 eV at +6, 0.03 eV at +5, 0.03 eV at +4, 0.01 eV at +3, 0.01 eV at +2, 0.01 eV at +1, 0.01 eV at 0, 0.00 eV at −1 and 0.00 eV at −2.", "At a charge of −1 the defect can capture a hole from the valence-band top, which frees 4.08 eV. The atoms then move, by 1.5 amu^½ Å in mass-weighted distance, and give 1.25 eV to phonons, so the emission peaks at 2.83 eV. Of that relaxation, 0.47 eV is the correction for the cell's size, mostly for the ions' polarisation beyond it. The motion and its forces are only those within the cell. By the forces that set off that motion, the phonons' mean energy is 78 meV, and so the Huang–Rhys factor is 16. That makes the band 0.73 eV wide at half its height in the cold, and 0.77 eV at 300 K. The two states' parabolas cross 1.6 eV up, which is the classical barrier to capture without light. Any error in HSE06's gap passes into these energies. Stiff modes rule the phonons' mean energy, so the Huang–Rhys factor is a lower bound. This hybrid's light, as it's calculated here, wasn't checked against measurement.", "At a charge of +6 the correction for the cell's size is 7.7 eV. It takes the charge as a point, and hasn't been tested here at so high a charge, so what rests on that state is less sure than usual.", "HSE06 often makes so wide a gap too narrow, by a few tenths of an eV or, in the widest, by over 2 eV, so levels may lie further from one edge or both than is given, and one just inside the true gap may be missed."], "on DD-RSH-CAM": ["Our DFT code then relaxed the perfect cell and ten of the defect's structures in DD-RSH-CAM, on the same lattice. The perfect cell's atoms moved by up to 0.01 Å, which gained 0.05 eV, and the defect's structures were given the same moves beforehand. The valence-band top and the gap of 9.24 eV are DD-RSH-CAM's by our DFT code for the crystal's own cell, whose atoms were relaxed likewise, but on a k-mesh and with its symmetry kept. That narrowed the gap by 0.02 eV. DD-RSH-CAM's share of exact exchange falls from 100% at short range to 34% at long range, which is the inverse of the crystal's electronic permittivity, and is half way between at 0.3 Å.", "The study in r²SCAN has these doubts. The closed shell at a charge of +2 came out unstable beside a stable open one, from whose structure it may not have been started. So a lower form or spin of it may have been missed, and its energy and levels aren't settled. The hybrid started only from its structures, so a level beside a charge of +2 isn't settled here either.", "At each structure's end our DFT code searched for a lower electronic state, with the net spin free. The atoms were held in that search, so it can miss a state that is lower only once they have moved. For the states that count it found none more than 0.03 eV lower.", "With r²SCAN, VASP also relaxed the states that are stable or nearly so in a larger supercell, of 182 atoms whose images lie 12.8 Å apart, and corrected them likewise. That changed their energies by −0.48 eV at +6, +0.11 eV at +5, −0.35 eV at +4, −0.05 eV at +3, −0.02 eV at +2, −0.02 eV at +1, −0.01 eV at 0, −0.04 eV at −1 and −0.11 eV at −2. DD-RSH-CAM wasn't run in that cell, and its energies at those charges are given the same changes. A still larger cell might move a level by up to as much again, either way. Any other charge takes the change of the nearest one that was repeated, or of that one's earlier structure where the larger cell chose another.", "As the Fermi level rises through the gap, the defect's charge seems to go from +6 to +4, then +3, then +1, then 0, then −1, then −2. (+6/+4) lies 2.86 eV above the valence-band top and 6.38 eV below the conduction-band bottom. It takes more than one electron at once (negative U), and there the charge +5 lies 0.71 eV higher. (+4/+3) lies 3.55 eV above the valence-band top and 5.69 eV below the conduction-band bottom. (+3/+1) isn't settled, and came out 4.09 eV above the valence-band top and 5.15 eV below the conduction-band bottom. It takes more than one electron at once (negative U), and there the charge +2 lies 0.43 eV higher. (+1/0) lies 4.50 eV above the valence-band top and 4.73 eV below the conduction-band bottom. (0/−1) lies 5.61 eV above the valence-band top and 3.62 eV below the conduction-band bottom. (−1/−2) lies 6.73 eV above the valence-band top and 2.50 eV below the conduction-band bottom.", "Counting from the valence-band top, the study from r²SCAN's energies, in HSE06's gap of 7.2 eV, has (+6/+4) at 1.18 eV; (+4/+3) at 1.98 eV; (+3/+1) at 2.42 eV; (+1/0) at 3.09 eV; (0/−1) at 4.20 eV; (−1/−2) at 5.43 eV. That puts (+6/+4) 6.00 eV, (+4/+3) 5.20 eV, (+3/+1) 4.77 eV, (+1/0) 4.09 eV, (0/−1) 2.98 eV and (−1/−2) 1.75 eV below HSE06's conduction-band bottom. Not all of that study's levels are settled.", "At a charge of −2, it has 3 Al at 1.90 Å and 1 Mg at 1.96 Å, where O had 3 Al at 1.91 Å and 1 Mg at 1.95 Å. At a charge of −1, with one unpaired electron and 59% of the atoms' spin on one C, it has 3 Al at 1.95 Å and 1 Mg at 2.02 Å, where O had 3 Al at 1.91 Å and 1 Mg at 1.95 Å. At a charge of 0, with two unpaired electrons and 61% of the atoms' spin on one C, it has 3 Al at 2.03 to 2.07 Å and 1 Mg at 2.09 Å, where O had 3 Al at 1.91 Å and 1 Mg at 1.95 Å. At a charge of +1, with three unpaired electrons and 66% of the atoms' spin on one C, it has 1 Mg at 2.17 Å and 3 Al at 2.21 Å, where O had 3 Al at 1.91 Å and 1 Mg at 1.95 Å. At a charge of +3, with one unpaired electron and 53% of the atoms' spin on one C, it has 2 O at 1.40 Å, where O had 3 Al at 1.91 Å and 1 Mg at 1.95 Å (of which 1 Mg is now 2.18 Å away and 3 Al are now 2.23 to 3.49 Å away), and lies 1.3 Å off the site.", "The defect's own relaxation in DD-RSH-CAM gained 0.19 eV at +6, 0.13 eV at +5, 0.12 eV at +4, 0.07 eV at +3, 0.06 eV at +2, 0.02 eV at +1, 0.02 eV at 0, 0.01 eV at −1 and 0.01 eV at −2.", "The following capture's numbers are only for information, and aren't settled, since one of its two states isn't counted as stable. At a charge of +3 the defect can capture an electron from the conduction-band bottom, which frees 4.72 eV. The atoms then move, by 1.5 amu^½ Å in mass-weighted distance, and give 1.70 eV to phonons, so the emission peaks at 3.02 eV. Of that relaxation, 0.45 eV is the correction for the cell's size, mostly for the ions' polarisation beyond it. The motion and its forces are only those within the cell. By the forces that set off that motion, the phonons' mean energy is 101 meV, and so the Huang–Rhys factor is 17. That makes the band 0.97 eV wide at half its height in the cold, and 0.99 eV at 300 K. The two states' parabolas cross 1.3 eV up, which is the classical barrier to capture without light. Any error in DD-RSH-CAM's gap passes into these energies. This capture is at the level (+3/+2), 4.52 eV above the valence-band top and 4.72 eV below the conduction-band bottom. That isn't among the levels above, since the state at a charge of +2 misses being stable by 0.43 eV where it comes nearest. In that state, it has 2 O at 1.55 Å and 1 Mg at 2.08 Å, where O had 3 Al at 1.91 Å and 1 Mg at 1.95 Å (of which 3 Al are now 2.12 to 3.31 Å away), and lies 1.2 Å off the site.", "At a charge of +6 the correction for the cell's size is 7.7 eV. It takes the charge as a point, and hasn't been tested here at so high a charge, so what rests on that state is less sure than usual.", "In our tests on oxides of Zn, Cd or main-group metals, DD-RSH-CAM's gap was usually wider than the measured one, in nine of them by 0.7 eV on average. So this gap may be too wide, and levels may lie nearer one edge or both than is given."]}, "run_times": ["HSE06 single point, with a search for lower states, in our DFT code, 2 runs (84 atoms): 163 to 423 s each on 8 vCPUs (AMD EPYC).", "HSE06 relaxation, with a search for lower states, in our DFT code, 11 runs (84 atoms): 75 to 778 s each on 8 vCPUs (AMD EPYC).", "HSE06 band edges of the host in our DFT code (14 atoms): 12 s on 16 vCPUs (AMD EPYC).", "HSE06 relaxation of the host's own cell in our DFT code (14 atoms): 20 s on 8 vCPUs (AMD EPYC).", "HSE06 band edges of the host in our DFT code (14 atoms): 80 s on 8 vCPUs (Intel Xeon).", "DD-RSH-CAM single point, with a search for lower states, in our DFT code, 2 runs (84 atoms): 184 to 335 s each on 8 vCPUs (AMD EPYC).", "DD-RSH-CAM relaxation, with a search for lower states, in our DFT code, 11 runs (84 atoms): 305 to 1,917 s each on 8 vCPUs (AMD EPYC, Intel Xeon).", "DD-RSH-CAM band edges of the host in our DFT code (14 atoms): 18 s on 16 vCPUs (AMD EPYC).", "DD-RSH-CAM relaxation of the host's own cell in our DFT code (14 atoms): 108 s on 8 vCPUs (Intel Xeon).", "DD-RSH-CAM band edges of the host in our DFT code (14 atoms): 52 s on 8 vCPUs (AMD EPYC).", "HSE06 single point of a reference in our DFT code, 2 runs (2 to 4 atoms): 10 to 24 s each on 8 vCPUs (AMD EPYC).", "r²SCAN single point, with a search for lower states, in our DFT code, 8 runs (84 atoms): 29 to 96 s each on 8 vCPUs (AMD EPYC).", "r²SCAN single point of a reference in our DFT code, 2 runs (2 to 4 atoms): 4 to 9 s each on 8 vCPUs (AMD EPYC).", "G₀W₀ of the host in our DFT code (14 atoms): 7 s on 16 vCPUs (AMD EPYC).", "G₀W₀ of a doped supercell in our DFT code, 3 runs (84 atoms): 36 to 63 s each on 16 vCPUs (AMD EPYC, Intel Xeon)."]}